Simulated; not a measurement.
{"material": "amorphous MgAl₂O₄", "defect": "Zr in place of Al", "method": "These results are calculated by density functional theory, in the hybrid HSE06 unless a key names another functional. The film is modelled by 6 periodic cells, with no surface, which were chosen from 8 for a low energy and a wide gap. First the learned potential PET-MAD-S 1.6 quenched them from the melt at about 60 K/ps, with springs to keep hot anions from pairing. r²SCAN then aged each by keeping whichever of over 100 local disturbances lowered it, and r²SCAN+rVV10 relaxed it to zero stress. Plain r²SCAN then relaxed its atoms once more. Each site is a random Al atom of a cell. The film only relaxes about the defect, and isn't melted or annealed with it, so an impurity that was there during growth may be bonded otherwise. Our plane-wave PAW DFT code relaxed each charge at fixed volume and spin, first in r²SCAN (500 eV) from distorted starts and from the neighbouring charges' structures, and then in HSE06 (450 eV) from the best of those, at the k-point (¼, ¼, ¼), with Γ too for the band edges. Spin–orbit coupling and zero-point motion are left out. Charged cells have Kumagai and Oba's correction, and vertical levels that of Gake et al., both in our own code, with the film's dielectric constants from perturbation theory in r²SCAN, at Γ in one to three of its cells.", "known_error": "In our tests, mostly on vacancies, H and main-group guests in oxides and nitrides, a site's thermodynamic level in HSE06 moved by 0.05 eV in VASP at the same structures (root mean square), by 0.2 in a cell four times as large, and by 0.2 with 60% more starts, which moved a mean of six sites by 0.1. Most hardly moved, and a few by 1 eV or more. Those starts moved HSE06's vertical levels by 0.4 eV, and formation energies in both HSE06 and r²SCAN by 0.2, apart from two sites in Si₃N₄. Where we compared them, HSE06's gaps of such cells lay from about 1.5 eV under measured ones (SiO₂ and AlN) to about 1 over (Nb₂O₅), so whether a level near an edge is in a real film's gap isn't settled.", "check_against_measurements": "In HSE06, eleven vertical levels in amorphous oxides were 0.9 eV from measured absorption, photoemission and detrapping energies (root mean square), which misses our bar of 0.6, though an absorption also has the attraction that these leave out. The error in a change was 1.2 eV, against 2.1 for predicting none. HSE06's thermodynamic levels in two silicate glasses failed against redox potentials in melts: under 80% of pairs were in order, and changes were worse than predicting none. A melt compensates each charge and these cells don't, and the errors follow the defect's charge, by about 1 eV for each unit.", "definitions": "A level is the Fermi level at which two relaxed charges are equal in energy, whatever barrier lies between them. A vertical level keeps the atoms of its first charge, and has no attraction between electron and hole. Each method's edges are its own highest filled and lowest empty levels of the same cell with nothing added. They can be tail states, and they and the film's own traps can lie on the miscoordinated atoms that a fast quench leaves. U is the level at which a charge gains an electron less that at which it loses one. It is given only at sites where every carrier is on or beside the defect, and the spin on the Zr changes in both steps with no bond between anions made or broken, so its mean needn't be the difference of the mean levels. A carrier counts as spread if under about half of it lies in a sphere of 15 atoms' volume. So small a cell can't hold a shallow, hydrogen-like state. A state with no unpaired electron is spin-restricted. Each method has its own state of each charge, which is the lowest that it found, except that one with a spread carrier has to be 0.7 eV lower to count, and one with a carrier trapped elsewhere 0.5 eV. Charges that weren't tried can be lower, as the film itself can trap further carriers. A bond is any contact within 0.45 Å of the covalent radii's sum that no third atom bridges at over 80°. Formation energies have the Fermi level at the method's own valence edge, and exchange atoms with ω-Zr and fcc Al. They leave out what the glass itself gained, where undoing the defect shows a gain. If the Zr held all the change, its formal valence would be the charge plus 3. An atom's spin or share is that in its Voronoi cell.", "charges_tried": ["+1", "0", "−1"], "site": "4 of 6", "place_angstrom": [5.21, 4.76, 3.37], "bonds_of_the_Al_that_was_there_in_r2scan": "O at 1.73, O at 1.73, O at 1.74, O at 1.80 Å", "the_host_cells_atoms_by_number_of_bonds_in_r2scan": {"Al": {"4": 17, "5": 12, "6": 1}, "Mg": {"4": 2, "5": 10, "6": 3}, "O": {"3": 31, "4": 28, "5": 1}}, "structure_before_relaxing_made_from_the_r2scan_host": {"lattice_angstrom": [[10.444, 0.222, -0.094], [0.224, 10.214, -0.147], [-0.093, -0.145, 10.696]], "positions_angstrom": {"Al1": [1.56, 7.45, 5.1], "Al2": [9.04, 6.85, 1.68], "Al3": [9.81, 1.46, 1.77], "Al4": [3.2, 3.42, 0.84], "Al5": [8.44, 3.86, 2.87], "Al6": [8.09, 1.88, 8.45], "Al7": [9.81, 1.36, 4.62], "Al8": [7.35, 6.23, 4.12], "Al9": [9.14, 6.56, 6.67], "Al10": [1.12, 4.91, 5.64], "Al11": [6.88, 1.6, 2.47], "Al12": [9.56, 4.02, 7.74], "Al13": [4.34, 8.57, 5.95], "Al14": [4.89, 1.39, 5.29], "Al15": [9.99, 6.61, 9.59], "Al16": [1.63, 2.19, 6.66], "Al17": [5.8, 3.65, 0.7], "Al18": [0.41, 9.26, 9.66], "Al19": [2.48, 5.48, 3.13], "Al20": [4.63, 5.59, 9.39], "Al21": [2.87, 0.14, 8.32], "Al22": [5.43, 0.89, 10.17], "Al23": [9.54, 8.55, 4.09], "Al24": [2.09, 7.3, 8.08], "Al25": [6.61, 6.91, 7.16], "Al26": [8.11, 9.04, 8.88], "Al27": [4.19, 0.54, 2.51], "Al28": [6.11, 6.61, 1.08], "Al29": [0.45, 1.93, 9.69], "Mg30": [7.06, 9.34, 1.25], "Mg31": [1.3, 8.36, 2.09], "Mg32": [10.09, 9.68, 6.64], "Mg33": [7.19, 3.07, 5.45], "Mg34": [5.02, 8.3, 9.54], "Mg35": [2.17, 4.36, 9.06], "Mg36": [2.09, 2.47, 3.36], "Mg37": [4.05, 5.4, 6.24], "Mg38": [6.93, 9.64, 4.4], "Mg39": [0.44, 4.18, 1.06], "Mg40": [4.25, 7.99, 2.67], "Mg41": [4.82, 2.73, 8.03], "Mg42": [2.34, 0.21, 0.55], "Mg43": [2.3, 10.03, 4.06], "Mg44": [2.82, 6.97, 0.18], "O45": [9.09, 5.72, 8.35], "O46": [3.42, 5.05, -0.1], "O47": [1.19, 6.08, 9.14], "O48": [3.03, 9.58, 2.22], "O49": [10.14, 7.71, 5.7], "O50": [7.15, 3.19, 1.75], "O51": [6.05, 5.21, 0.01], "O52": [2.13, 6.29, 6.5], "O53": [0.07, 0.75, 0.32], "O54": [0.87, 3.11, 7.97], "O55": [8.77, 2.72, 4.21], "O56": [1.8, 3.33, 5.32], "O57": [7.84, 7.93, 4.11], "O58": [1.18, 5.92, 4.21], "O59": [5.8, 6.38, 2.85], "O60": [5.37, 2.8, 6.18], "O61": [1.35, 0.5, 9.12], "O62": [10.02, 5.01, 6.24], "O63": [6.7, 9.49, 9.87], "O64": [6.29, 1.48, 4.11], "O65": [3.06, 1.74, 1.6], "O66": [0.76, 8.47, 8.05], "O67": [2.63, 6.87, 2.15], "O68": [5.97, 6.66, 8.73], "O69": [1.65, 8.66, 0.1], "O70": [5.64, 9.43, 2.85], "O71": [3.16, 1.57, 7.33], "O72": [8.26, 0.61, 2.05], "O73": [6.42, 1.73, 8.91], "O74": [8.63, 5.62, 2.92], "O75": [0.89, 8.78, 4.16], "O76": [5.43, 9.94, 5.75], "O77": [9.87, 8.18, 2.36], "O78": [3.94, -0.04, 9.73], "O79": [4.83, 7.7, 0.66], "O80": [3.22, 8.86, 7.28], "O81": [6.76, 4.44, 4.1], "O82": [4.64, 3.85, 2.01], "O83": [7.59, 6.01, 5.95], "O84": [9.02, 10.15, 4.85], "O85": [0.5, 1.07, 3.29], "O86": [0.56, 0.92, 6.05], "O87": [10.03, 6.04, 0.49], "O88": [8.81, 0.24, 8.41], "O89": [9.7, 3.21, 1.79], "O90": [2.01, 4.08, 2.23], "O91": [7.96, 8.05, 7.43], "O92": [8.31, 2.92, 7.04], "O93": [5.66, 0.99, 1.31], "O94": [7.58, 7.48, 1.01], "O95": [4.03, 4.53, 8.05], "O96": [3.52, 1.23, 4.17], "O97": [3.22, 8.22, 4.66], "O98": [5.18, 7.06, 6.16], "O99": [3.52, 7.06, 9.07], "O100": [1.53, 3.05, 10.5], "O101": [9.43, 8.31, 9.82], "O102": [4.6, 2.6, 10.32], "O103": [3.79, 5.1, 4.29], "O104": [9.31, 2.89, 9.31], "Zr105": [5.21, 4.76, 3.37]}}, "gap_in_hse06_ev": 5.07, "gap_in_r2scan_ev": 3.99, "levels": [{"charges": "+1/0", "above_valence_edge_in_hse06_ev": 4.97, "below_conduction_edge_in_hse06_ev": 0.1, "above_valence_edge_in_r2scan_ev": 4.0}, {"charges": "0/−1", "above_valence_edge_in_hse06_ev": 4.66, "below_conduction_edge_in_hse06_ev": 0.41, "above_valence_edge_in_r2scan_ev": 3.86}, {"charges": "+1/−1", "above_valence_edge_in_hse06_ev": 4.81, "below_conduction_edge_in_hse06_ev": 0.26, "above_valence_edge_in_r2scan_ev": 3.93}], "vertical_levels": [{"from_charge": "0", "to_charge": "+1", "above_valence_edge_in_hse06_ev": 3.16, "below_conduction_edge_in_hse06_ev": 1.91}], "u_by_charge_in_hse06_ev": {"0": -0.31}, "states_in_hse06": [{"charge": "+1", "unpaired_electrons": 0, "lowest_of_the_charges_tried_at_fermi_levels": "below 4.81 eV", "formation_energy_in_r2scan_ev": -1.9, "correction_included_in_hse06_ev": 0.39, "bonds_of_the_added_Zr": "O at 1.93, O at 2.00, O at 2.02, O at 2.08, O at 2.15 Å", "other_minima": [{"uncorrected_energy_over_this_in_hse06_ev": 0.22, "unpaired_electrons": 0}], "unpaired_electrons_tried_in_either_method": [0], "starts": {"HSE06": 2, "r²SCAN": 9}, "largest_force_ev_per_angstrom": 0.045, "relaxed_positions_of_atoms_that_moved_over_0.15_angstrom": {"Al8": [7.23, 6.28, 3.93], "Al11": [6.79, 1.56, 2.22], "Al12": [9.69, 4.06, 7.84], "Al14": [4.35, 1.32, 5.69], "Al27": [4.27, 0.63, 2.7], "Al29": [0.44, 1.84, 9.9], "Mg30": [6.84, 9.26, 1.18], "Mg33": [8.17, 4.02, 5.54], "Mg36": [1.89, 2.41, 3.3], "Mg37": [3.96, 5.58, 6.33], "Mg41": [5.07, 2.93, 7.97], "Mg42": [2.65, 0.08, 0.6], "O54": [1.0, 3.35, 7.81], "O56": [1.65, 3.27, 5.19], "O60": [5.11, 2.87, 5.93], "O62": [9.91, 4.99, 6.12], "O64": [5.67, 1.73, 3.56], "O71": [3.12, 1.45, 7.1], "O81": [6.95, 4.44, 4.09], "O86": [0.41, 0.94, 6.09], "O92": [8.36, 3.06, 7.13], "O93": [5.64, 0.84, 1.12], "O96": [3.29, 1.24, 4.29], "O103": [3.72, 5.0, 4.45], "Zr105": [5.17, 3.71, 3.95]}}, {"charge": "0", "unpaired_electrons": 1, "carriers": "on or beside the defect", "formation_energy_in_r2scan_ev": 2.1, "bonds_of_the_added_Zr": "O at 1.98, O at 2.00, O at 2.03, O at 2.33, O at 2.35, O at 2.67 Å", "atoms_with_most_spin": [{"atom": "Zr105", "spin": 0.55}], "unpaired_electrons_tried_in_either_method": [1], "starts": {"HSE06": 2, "r²SCAN": 12}, "largest_force_ev_per_angstrom": 0.04, "relaxed_positions_of_atoms_that_moved_over_0.15_angstrom": {"Al7": [9.92, 1.24, 4.58], "Al17": [5.69, 3.7, 0.79], "Mg33": [7.42, 2.84, 5.44], "Mg37": [3.97, 5.64, 6.36], "Mg41": [4.84, 2.78, 7.85], "O50": [6.95, 3.24, 1.99], "O55": [8.96, 2.62, 4.21], "O59": [5.91, 6.19, 2.96], "O60": [5.31, 2.94, 5.85], "O64": [6.47, 1.39, 4.2], "O81": [7.19, 4.36, 4.28], "O82": [4.43, 4.04, 1.97], "O103": [3.64, 5.11, 4.46], "Zr105": [5.25, 4.14, 3.83]}}, {"charge": "−1", "unpaired_electrons": 0, "carriers": "on or beside the defect", "lowest_of_the_charges_tried_at_fermi_levels": "above 4.81 eV", "formation_energy_in_r2scan_ev": 5.97, "correction_included_in_hse06_ev": -0.02, "bonds_of_the_added_Zr": "O at 1.99, O at 2.00, O at 2.00, O at 2.24, O at 2.47, O at 2.54 Å", "other_minima": [{"uncorrected_energy_over_this_in_hse06_ev": 0.58, "unpaired_electrons": 2, "carriers": "some trapped elsewhere in the film"}], "unpaired_electrons_tried_in_either_method": [0, 2], "starts": {"HSE06": 2, "r²SCAN": 15}, "largest_force_ev_per_angstrom": 0.048, "relaxed_positions_of_atoms_that_moved_over_0.15_angstrom": {"Al3": [9.64, 1.39, 1.75], "Al11": [6.59, 1.43, 2.66], "Al14": [5.0, 1.32, 4.96], "Al17": [5.67, 3.65, 0.79], "Al27": [4.15, 0.76, 2.54], "Al28": [6.11, 6.54, 1.21], "Mg33": [7.46, 2.89, 5.46], "Mg36": [1.93, 2.42, 3.34], "Mg37": [4.0, 5.58, 6.3], "Mg38": [7.08, 9.58, 4.55], "Mg39": [0.3, 4.17, 1.09], "Mg41": [4.82, 2.74, 7.73], "Mg42": [2.5, 0.14, 0.53], "O50": [6.87, 3.17, 2.05], "O53": [-0.12, 0.7, 0.28], "O55": [9.06, 2.75, 4.28], "O59": [5.89, 6.26, 2.97], "O60": [5.25, 2.93, 5.75], "O64": [6.79, 1.33, 4.47], "O70": [5.74, 9.63, 2.96], "O72": [8.09, 0.61, 2.07], "O73": [6.33, 1.76, 8.77], "O81": [7.11, 4.36, 4.25], "O82": [4.38, 4.05, 1.94], "O84": [9.15, 10.06, 4.88], "O85": [0.44, 0.95, 3.18], "O89": [9.51, 3.14, 1.71], "O93": [5.61, 0.88, 1.17], "O96": [3.32, 1.2, 4.29], "O103": [3.71, 5.05, 4.41], "Zr105": [5.24, 3.93, 3.74]}}]}